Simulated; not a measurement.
{"formula": "P2Se5", "space_group": "P2_1/c", "property": "relaxed structure and ground state", "method": {"name": "revPBE+D3", "program": "dft", "in_general": "The crystal is relaxed with density functional theory in a plane-wave PAW code, using revPBE+D3, with spin. That is revPBE, a GGA functional, with the D3(BJ) correction for dispersion forces. DFT starts from a learned potential's guess (PET-MAD or PET-OMat) where that lies near the starting structure, and from the starting structure too where the guess goes far. A few collinear magnetic orders are tried wherever a moment survives, and the relaxation keeps the starting symmetry unless such an order lowers it. All this is at 0 K, for perfectly ordered crystals, without zero-point energy, spin–orbit coupling or a Hubbard U."}, "structure": {"cell": {"a": 6.79, "b": 19.378, "c": 5.409, "beta": 113.16}, "sites": [["P", "4e", 0.2236, 0.0432, 0.2931], ["P", "4e", 0.2308, 0.1653, 0.7643], ["Se", "4e", 0.0588, 0.6958, 0.118], ["Se", "4e", 0.0724, 0.6079, 0.4412], ["Se", "4e", 0.2347, 0.0472, 0.7178], ["Se", "4e", 0.4863, 0.6956, 0.8443], ["Se", "4e", 0.4771, 0.6059, 0.1516]], "relaxed_in": "revPBE+D3", "starting_structure": "a measured one from the Crystallography Open Database", "before_relaxation": {"space_group": "P2_1/c", "cell": {"a": 6.944, "b": 20.42, "c": 5.836, "beta": 114.15}, "sites": [["P", "4e", 0.2165, 0.0462, 0.2966], ["P", "4e", 0.2263, 0.1668, 0.6957], ["Se", "4e", 0.0584, 0.6918, 0.1571], ["Se", "4e", 0.0705, 0.6048, 0.4359], ["Se", "4e", 0.2267, 0.0569, 0.6822], ["Se", "4e", 0.495, 0.6908, 0.8925], ["Se", "4e", 0.4959, 0.6034, 0.1653]]}}, "values": {"volume_Å3_per_atom": 23.37, "density_g_per_cm3": 4.64, "formation_energy_eV_per_atom": 0.047, "band_gap_eV": 0.79, "least_direct_gap_eV": 0.81, "magnetic_order": "none"}, "measured": ["Measured at 295 K: a = 6.944 Å, b = 20.420 Å, c = 5.836 Å and β = 114.15° (Blachnik et al., Acta Crystallographica C, 1994; COD 2009739). The relaxed volume is 13.3% smaller. In the measured cell, the relaxed fractional coordinates put the farthest atom 0.39 Å from its measured place. One P atom's 3 nearest Se in the measured crystal lie at a mean of 2.25 Å, and in the relaxed one the same atoms lie at a mean of 2.30 Å. Either the calculation or the measurement may be at fault, since published coordinates are often much less sure than the cell."], "notes_on_the_results": {"notes": ["Relaxed P₂Se₅: space group P2_1/c, 28 atoms in the primitive cell, 23.37 Å³ per atom, 4.64 g/cm³", "Neighbours: P1 and P2 have 3 Se at 2.27 to 2.30 Å. Se1, Se2, Se4 and Se5 have 1 P at 2.28 to 2.30 Å and 1 Se at 2.42 Å (P–Se–Se 102 to 104°). Se3 has 2 P at 2.27 and 2.30 Å (98° apart).", "The strongest bonds, judged by their lengths, form separate P₂Se₅ groups, and the shortest contact between those is P–Se at 3.14 Å.", "Formation energy: 0.047 eV per atom, from black P (space group Cmce; measured enthalpies usually start from red P or else from white P, which lies higher) and trigonal Se (space group P3_121).", "Magnetism: no moments survive from a start with parallel spins.", "Band gap (revPBE+D3): 0.79 eV, indirect, from a point near k = (0.04, 0, 0.46) to a point near k = (0.06, 0.02, 0.41). At their nearest, the two edges' k-points lie 0.06 Å⁻¹ apart. The least direct gap is 0.81 eV, at a point near k = (0.03, 0, 0.44). Here k is in the reciprocal axes of the conventional cell."]}, "run_times": {"this_calculation": ["revPBE+D3 single point (28 atoms, 12 k-points, spin-polarised): 27 s on 4 vCPUs (AMD EPYC).", "revPBE+D3 relaxation, 3 runs (28 atoms): from 18 s (30 k-points, 6 steps) to 63 s (12 k-points, 11 steps) on 16 vCPUs, summing to 1.8 min.", "revPBE+D3 single point with band energies, 4 runs (28 atoms, 40 k-points): from 15 s (bands at 10 k-points) to 37 s (bands at 55 k-points) on 16 vCPUs, summing to 1.7 min.", "s-dftd3, D3 dispersion energies at several volumes (28 atoms): 1 s on 4 vCPUs (AMD EPYC).", "Together these used 58 vCPU-minutes."]}}